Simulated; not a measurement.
{"formula": "CaCuMnTe3", "space_group": "P2_1/m", "property": "lattice thermal conductivity", "of": {"temperature_K": 600}, "method": {"name": "the phonons' Boltzmann equation with three-phonon, four-phonon and isotope scattering but none by electrons or spins, and wave-like tunnelling between branches, on forces from r²SCAN+rVV10", "program": "The DFT code, phono3py 4.13 and FourPhonon 1.3, with our own scripts for the force constants", "known_error": "In our tests near 300 K, some in PBEsol, crystals that were too anharmonic for this method or had imaginary modes came out at 0.3 to 4 times the measured value."}, "notes": ["The crystal is taken as perfectly ordered, and any mixing of its elements on one kind of site, as in a solid solution, would usually lower the conductivity, and greatly if their masses differ widely.", "The forces are those of the ferromagnetic state that was calculated, at 0 K. Heat that the spins carry is left out, and so is their scattering of phonons. That scattering would lower the lattice's part, above all where the spins are disordered. In r²SCAN+rVV10 the crystal has no gap, or one of under 0.1 eV. Heat that electrons carry, which is most of a good metal's, is left out, and so is their scattering of phonons. In our test, InAs, InSb and black phosphorus, whose calculated gaps are under 0.1 eV, came within 13% of their measured conductivities. Cu, TiC and θ-TaN came within 15% of the lattice's part in published calculations that have that scattering, but W was 4 times as high. Al was about 2 to 3.5 times as high as published even without it. TiN, HfN, TaC and NbC, which were checked for their high values, were 4 to 9 times as high as published lattice parts.", "An element's sites are numbered in the order in which the structure lists them.", "The supercells' electrons are smeared by 0.2 eV, which weakens any anomaly that comes from the Fermi surface.", "Wavevectors q are in the reciprocal axes of the conventional cell.", "The values leave out spin–orbit coupling.", "The remaining notes are on the crystal's structure and ground state.", "r²SCAN+rVV10 can give a metal moments that are too large, or that the real one lacks, and can choose the wrong order."], "caution": "Some of these results are doubtful; see the notes after them.", "structure": {"cell": {"a": 7.545, "b": 4.068, "c": 10.189, "beta": 102.44}, "sites": [["Ca", "2e", 0.2412, 0.25, 0.3101], ["Cu", "2e", 0.0642, 0.25, 0.5819], ["Mn", "2e", 0.6776, 0.25, 0.1561], ["Te", "2e", 0.0699, 0.25, 0.8414], ["Te", "2e", 0.5837, 0.25, 0.8638], ["Te", "2e", 0.7242, 0.25, 0.4467]], "relaxed_in": "r²SCAN+rVV10", "starting_structure": "a calculated one from the Open Quantum Materials Database"}, "values": {"conductivity_W_per_m_K": null}, "ground_state": {"method": "r²SCAN+rVV10", "program": "dft", "energy_above_hull_meV_per_atom": 82, "magnetic_order": "ferromagnetic", "kind_of_order_is_decided_in_this_method": false}, "notes_on_the_results": {"notes": ["The conductivity isn't settled, since in displacements as large as thermal motion's at 600 K the cubic forces are 37.4% of the harmonic ones, and we trust force constants of the lattice at rest only up to 30%. The fitted force constants give no imaginary phonon.", "Its phonons' widths are on average 11.4% of their frequencies, where we trust this perturbation theory only up to 8%. Without four-phonon scattering, whose calculated rates are unsure once they are so high, the mean width would be 6.9%. The solution itself came to 0.55 W/(m K), as a mean over directions. That and the figures below may be far off, and count as no values. In our tests, crystals that were too anharmonic mostly came out at 0.4 to 0.9 times their measured conductivities, but CuI at 4 times. The force constants were fitted to the forces in 118 randomly displaced supercells, without the long-range forces of Born charges, which need a gap.", "By direction, the solution came to 0.40 W/(m K) along a, 0.81 along b and 0.43 along c, and its principal values are 0.39, 0.45 and 0.81. The lowest lies 22° from a.", "The heat capacity is 1.62 MJ/(m³ K). In displacements as large as classical thermal motion's, the cubic forces are 37% of the harmonic ones. The strongest bonds set that figure, which says little of a loosely held atom. Over all the modes, most of which carry little heat, the phonons' widths are on average 11.4% of their frequencies, and would be 6.9% without four-phonon scattering. Four-phonon collisions make 23% of the scattering of those that carry the heat.", "Half of the heat is carried by phonons below 30 cm⁻¹, and nine tenths below 78, in a spectrum that reaches 193. Half is carried by free paths of over 6.0 nm, in modes that hold 1.1% of the heat capacity. Half is carried by phonons that are faster than 1.6 km/s, and half by those that live longer than 3.6 ps. These medians follow whichever modes still carry the heat, so more scattering can raise them. Those figures are of the mean over directions. In the worst one, half of the heat is carried by modes that hold 0.34% of the heat capacity, and the carriers' velocities have a median component that way of 1.2 km/s, and their lifetimes a median of 4.2 ps. In the best, those are 0.76%, 1.5 km/s and 3.1 ps.", "By frequency, in steps of 10 cm⁻¹ from zero, the shares of the heat are 3, 23, 23, 17, 11, 8, 4, 3, 3 and 2%, with 4% above 100. By branch, counted from the lowest at each wavevector, the first 6 carry 24, 25, 24, 5, 4 and 3%, and the other 30 together 15%.", "These are the 8 modes with the largest shares of the heat on this mesh of 675 wavevectors, each with its number of equivalent wavevectors, its frequency, speed and lifetime, and their joint share: branch 3 at q = (0, 1/15, 0), ×2, 20 cm⁻¹, 3.5 km/s, 22 ps, 5.1%; branch 3 at q = (0, 1/15, 1/5), ×4, 29 cm⁻¹, 3.2 km/s, 8.4 ps, 3.0%; branch 1 at q = (1/9, 0, 0), ×2, 8 cm⁻¹, 1.7 km/s, 48 ps, 2.2%; branch 3 at q = (1/9, 1/15, 0), ×4, 25 cm⁻¹, 3.2 km/s, 5.4 ps, 1.7%; branch 2 at q = (1/9, 1/15, 0), ×4, 14 cm⁻¹, 1.9 km/s, 14 ps, 1.6%; branch 3 at q = (0, 0, 1/5), ×2, 20 cm⁻¹, 2.9 km/s, 8.0 ps, 1.5%; branch 2 at q = (0, 0, 1/5), ×2, 13 cm⁻¹, 2.0 km/s, 16 ps, 1.4%; branch 3 at q = (1/9, 1/15, −1/5), ×4, 31 cm⁻¹, 2.8 km/s, 5.0 ps, 1.3%. The modes nearest Γ also stand for the longer waves that the mesh misses, so their shares, and those of the lowest frequencies, depend on the mesh. The four-phonon rates are sampled at random, so the lifetime and share of a mode that is scattered mostly that way can be far off.", "It would be 25% higher without four-phonon scattering, the same with one isotope of each element, and 1% lower by relaxation times, which treat every collision as resisting the flow. Tunnelling between modes gives 30% of it, or 0.17 W/(m K), which is left out of the shares of the heat above. Our own correction for the longest sound waves, which phono3py's mesh samples poorly, gives 9% of the conductivity. In grains of 100 nm, whose walls scatter every phonon, it is 0.51 W/(m K), or 93% as much. That includes 0.17 W/(m K) of tunnelling, which was calculated again with the walls' scattering added to the modes' widths. Of the heat in those grains, tunnelling aside, half is carried below 33 cm⁻¹ and nine tenths below 82, and the lowest three branches carry 69%. With tunnelling, the conductivity within such a grain is 0.37 W/(m K) along a, 0.74 along b and 0.40 along c. Tunnelling isn't calculated again for the mean values without four-phonon scattering and with one isotope of each element, but is held at 0.17 W/(m K).", "By the fitted force constants, the lowest optical mode at Γ is 39 cm⁻¹, moving the atoms mostly along a, with 70% of its kinetic energy on Te (43% on Te3 and 16% on Te2) and 19% on Cu; and the lowest mode of the waves that double the cell, at q = (1/2, 0, 1/2), is 18 cm⁻¹, with 67% of its kinetic energy on Te (24% on Te3 and 23% on Te1), 12% on Mn and 10% on Cu. Under 40 cm⁻¹ the fit can be off by tens of cm⁻¹, and can hide a weak instability. A mode can be low because its atoms are heavy, so these shares needn't show which atom is held most loosely.", "At 600 K its phonons are strongly damped. Heat then also shifts their frequencies, which is left out, and can change the value by a third or more.", "A separate calculation of its harmonic spectrum, by frozen waves, found no imaginary mode at its own wavevectors.", "The remaining notes are on the crystal's structure and ground state.", "The magnetic order is undecided, since the lowest states are too close to rank with confidence."]}, "run_times": {"this_property": ["Drawing of randomly displaced supercells: 1 s on 4 vCPUs (AMD EPYC).", "r²SCAN+rVV10 single point, 122 runs (spin-polarised): from 33 s (36 atoms, 3×3×3 k-mesh) to 5.5 min (60 atoms, 40 k-points) on 16 vCPUs, summing to 4.2 h.", "phono3py and FourPhonon, phonon Boltzmann transport with three-phonon scattering and randomly sampled four-phonon processes, after a fit of force constants to given forces (12 atoms, 675 three-phonon q-points): 5.2 min on 16 vCPUs (AMD EPYC).", "Together these used 68 vCPU-hours."]}}